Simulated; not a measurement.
{"material": "KNbO₃/KTaO₃ on BaGeO₃(001)", "family": "junctions of perovskite oxides", "design": {"substrate": "BaGeO3", "face": "001", "first": "KNbO3", "second": "KTaO3"}, "junction": "KNbO₃/KTaO₃ on BaGeO₃(001)", "structure": "perovskite", "substrate": "BaGeO₃", "face": "(001)", "method": {"program": "dft", "version": "0.2.0 for most permittivities and relaxations of superlattices", "settings": "PAW at 520 eV. Each layer is relaxed in r²SCAN as a strained bulk crystal. Its band edges are those of a dielectric-dependent hybrid, which is PBE0 with its share of exact exchange set once to the inverse of the layer's electronic permittivity in r²SCAN. r²SCAN adds the shifts from a finer k-mesh and from spin–orbit coupling. The potentials at the atoms of an r²SCAN superlattice line up the two layers, whose middles are held while the interfaces relax, and the barriers are the mean of its two interfaces'."}, "check_against_measurements": {"summary": "The barrier for holes was compared with five measured junctions (Schafranek et al., 2011; Treske et al., 2015; Baniecki et al., 2017; Kim et al., 2019; Hoffmann et al., 2026), which are too few for a verdict. Two of the five are photoemission values that their authors think 0.3 and 0.4 eV too small, and two more junctions were left out since laboratories disagree. Its mean error was 0.58 eV in a value, more than the measured values' mean size of 0.34 eV, and 0.43 eV in a change between two junctions, which beats predicting no change (0.73 eV) only through one of the five. Two barriers calculated as 1.1 eV were measured as 0.16 and 0.30 eV, and one calculated as −0.54 eV as 0.15 eV. HSE06, which hadn't been chosen beforehand, did better on the same five, with 0.37 eV in a value and 0.16 eV in a change. The barrier for electrons did worse than predicting no change, with a mean error of 1.2 eV on six junctions, whose values were derived from valence offsets and gaps, or from tunnelling fits that their authors call underestimates (Kim et al., 2017 and 2019; Cho et al., 2021). Alloys and the gaps are unchecked.", "properties": {"barrier for holes": {"bar": "missed, with too few cases, an error in a change of 0.43 eV, against a bar of 0.35 and 0.73 for predicting no change, and an error in a value of 0.58 eV, against a bar of 0.17", "least_change_taken_as_resolved": "0.75 eV"}}, "failed": {"barrier for electrons": "an error in a change of 0.83 eV, against a bar of 0.13 and 0.27 for predicting no change"}}, "warnings": "An alloy is one small ordered cell, the interfaces are undoped, and the atoms don't vibrate. Whether a layer could be grown, or would relax its strain, separate or take another structure, is untested. Each bulk layer keeps a centre of inversion, so a ferroelectric is calculated unpolarised. The superlattice's free planes can polarise. In five junctions with a titanate, barring their moves in the plane changed the r²SCAN line-up by up to 0.05 eV. Relaxed in the DFT code's r²SCAN, eleven alloys' lattice constants lay from 0.1% below to 0.8% above the interpolated ones, so an alloy's strains can be out by that much. Two B cations in equal amounts are in rock-salt order, whose gap may be far from a random alloy's. The layers share an AO plane at one interface and a BO₂ plane at the other, and the barriers are the mean of the two. Those planes leave no charge even where the cations' valences differ, so any electron gas is left out.", "definitions": "The barrier for electrons is the second layer's conduction edge less the first's, and that for holes is the first's valence edge less the second's. Of the four methods, the last is the result, and the only one that the check against measurements speaks of. The substrate only sets the lattice in the plane. Strain is positive under tension, against a lattice that in an alloy is interpolated linearly between calculated ones.", "barriers_from_the_first_layer_into_the_second_eV": {"r²SCAN": {"electrons": 0.643, "holes": 0.035}, "HSE06": {"electrons": 0.714, "holes": 0.032}, "dielectric-dependent hybrid": {"electrons": 0.779, "holes": 0.199}, "that hybrid with spin–orbit coupling": {"electrons": 0.673, "holes": 0.205}}, "calculated_alignment": "straddling (type I)", "layers": [{"material": "KNbO₃", "is_an_ordered_model_of_an_alloy": false, "strains_along_the_cell_vectors_in_the_plane_percent": [-1.96, -1.96], "principal_strains_in_the_plane_percent": [-1.96, -1.96], "strain_along_the_growth_percent": 0.78, "mean_bonds_A": {"Nb–O": 1.977}, "mean_B_O_B_angles_degrees": {"in the plane": 179.8, "across the plane": 179.9}, "electronic_permittivity_r2scan": 5.64, "share_of_exact_exchange": 0.177, "orbitals_of_the_edges_r2scan": {"valence": {"O 2p": 0.999}, "conduction": {"Nb 4d": 1.0}}, "gap_eV": {"r²SCAN": 1.996, "HSE06": 2.886, "dielectric-dependent hybrid": 3.013, "that hybrid with spin–orbit coupling": 2.968}, "structure_before_relaxing_A": {"symbols": ["O", "O", "O", "O", "O", "O", "O", "O", "O", "O", "O", "O", "Nb", "Nb", "Nb", "Nb", "K", "K", "K", "K"], "cell": [[5.541, 0.0, 0.0], [0.0, 5.541, 0.0], [0.0, 0.0, 8.087678]], "positions": [[1.246725, 1.523775, -0.202221], [4.017225, 1.246725, 0.202221], [1.523775, 4.294275, -0.202221], [4.294275, 4.017225, 0.202221], [0.277011, 0.0, 2.02192], [2.493489, 2.7705, 2.02192], [1.246725, 1.523775, 4.24606], [4.017225, 1.246725, 3.841619], [1.523775, 4.294275, 4.24606], [4.294275, 4.017225, 3.841619], [-0.277011, 0.0, 6.065759], [3.047511, 2.7705, 6.065759], [0.0, 0.0, 0.0], [2.7705, 2.7705, 0.0], [0.0, 0.0, 4.043839], [2.7705, 2.7705, 4.043839], [2.7705, 0.0, 2.02192], [0.0, 2.7705, 2.02192], [2.7705, 0.0, 6.065759], [0.0, 2.7705, 6.065759]]}, "structure_after_relaxing_A": {"symbols": ["O", "O", "O", "O", "O", "O", "O", "O", "O", "O", "O", "O", "Nb", "Nb", "Nb", "Nb", "K", "K", "K", "K"], "cell": [[5.541, 0.0, 0.0], [0.0, 5.541, 0.0], [0.0, 0.0, 8.054618]], "positions": [[1.383275, 1.387218, 8.053655], [4.153775, 1.383282, 0.000963], [1.387225, 4.157718, 8.053655], [4.157725, 4.153782, 0.000963], [0.001009, 0.000218, 2.013654], [2.769491, 2.770718, 2.013654], [1.383275, 1.387218, 4.028272], [4.153775, 1.383282, 4.026346], [1.387225, 4.157718, 4.028272], [4.157725, 4.153782, 4.026346], [5.539991, -0.000218, 6.040963], [2.771509, 2.770282, 6.040963], [0.0, 0.0, 0.0], [2.7705, 2.7705, 0.0], [0.0, 0.0, 4.027309], [2.7705, 2.7705, 4.027309], [2.770482, 5.2e-05, 2.013654], [1.8e-05, 2.770552, 2.013654], [2.770518, -5.2e-05, 6.040963], [-1.8e-05, 2.770448, 6.040963]]}}, {"material": "KTaO₃", "is_an_ordered_model_of_an_alloy": false, "strains_along_the_cell_vectors_in_the_plane_percent": [-1.81, -1.81], "principal_strains_in_the_plane_percent": [-1.81, -1.81], "strain_along_the_growth_percent": 0.68, "mean_bonds_A": {"Ta–O": 1.976}, "mean_B_O_B_angles_degrees": {"in the plane": 179.9, "across the plane": 180.0}, "electronic_permittivity_r2scan": 4.87, "share_of_exact_exchange": 0.206, "orbitals_of_the_edges_r2scan": {"valence": {"O 2p": 1.0}, "conduction": {"Ta 5d": 1.0}}, "gap_eV": {"r²SCAN": 2.673, "HSE06": 3.632, "dielectric-dependent hybrid": 3.991, "that hybrid with spin–orbit coupling": 3.846}, "structure_before_relaxing_A": {"symbols": ["O", "O", "O", "O", "O", "O", "O", "O", "O", "O", "O", "O", "Ta", "Ta", "Ta", "Ta", "K", "K", "K", "K"], "cell": [[5.541, 0.0, 0.0], [0.0, 5.541, 0.0], [0.0, 0.0, 8.067817]], "positions": [[1.246725, 1.523775, -0.201706], [4.017225, 1.246725, 0.201706], [1.523775, 4.294275, -0.201706], [4.294275, 4.017225, 0.201706], [0.277036, 0.0, 2.016954], [2.493464, 2.7705, 2.016954], [1.246725, 1.523775, 4.235614], [4.017225, 1.246725, 3.832203], [1.523775, 4.294275, 4.235614], [4.294275, 4.017225, 3.832203], [-0.277036, 0.0, 6.050863], [3.047536, 2.7705, 6.050863], [0.0, 0.0, 0.0], [2.7705, 2.7705, 0.0], [0.0, 0.0, 4.033908], [2.7705, 2.7705, 4.033908], [2.7705, 0.0, 2.016954], [0.0, 2.7705, 2.016954], [2.7705, 0.0, 6.050863], [0.0, 2.7705, 6.050863]]}, "structure_after_relaxing_A": {"symbols": ["O", "O", "O", "O", "O", "O", "O", "O", "O", "O", "O", "O", "Ta", "Ta", "Ta", "Ta", "K", "K", "K", "K"], "cell": [[5.541, 0.0, 0.0], [0.0, 5.541, 0.0], [0.0, 0.0, 8.034417]], "positions": [[1.383687, 1.386808, 8.033701], [4.154187, 1.383692, 0.000716], [1.386813, 4.157308, 8.033701], [4.157313, 4.154192, 0.000716], [0.000829, 0.000159, 2.008604], [2.769671, 2.770659, 2.008604], [1.383687, 1.386808, 4.017924], [4.154187, 1.383692, 4.016493], [1.386813, 4.157308, 4.017924], [4.157313, 4.154192, 4.016493], [5.540171, -0.000159, 6.025813], [2.771329, 2.770341, 6.025813], [0.0, 0.0, 0.0], [2.7705, 2.7705, 0.0], [0.0, 0.0, 4.017209], [2.7705, 2.7705, 4.017209], [2.770525, 3.4e-05, 2.008604], [-2.5e-05, 2.770534, 2.008604], [2.770475, -3.4e-05, 6.025813], [2.5e-05, 2.770466, 6.025813]]}}], "superlattice": {"thicknesses_A": {"KNbO₃": 22.2, "KTaO₃": 26.1}, "atoms_held": [1, 3, 6, 8, 11, 14, 17, 20, 23, 26, 29, 31, 34, 36, 39, 42, 45, 48, 51, 53, 56, 59, 63, 66, 70, 73, 76, 79, 82, 85, 89, 92, 95, 98, 102, 105, 108, 111, 115, 118], "structure_before_relaxing_A": {"symbols": ["O", "O", "O", "O", "O", "O", "O", "O", "O", "O", "O", "O", "O", "O", "O", "O", "O", "O", "O", "O", "O", "O", "O", "O", "O", "O", "O", "O", "O", "O", "O", "O", "O", "Nb", "Nb", "Nb", "Nb", "Nb", "Nb", "Nb", "Nb", "Nb", "Nb", "Nb", "K", "K", "K", "K", "K", "K", "K", "K", "K", "K", "K", "O", "O", "O", "O", "O", "O", "O", "O", "O", "O", "O", "O", "O", "O", "O", "O", "O", "O", "O", "O", "O", "O", "O", "O", "O", "O", "O", "O", "O", "O", "O", "O", "O", "O", "O", "O", "O", "O", "O", "Ta", "Ta", "Ta", "Ta", "Ta", "Ta", "Ta", "Ta", "Ta", "Ta", "Ta", "Ta", "Ta", "K", "K", "K", "K", "K", "K", "K", "K", "K", "K", "K", "K", "K"], "cell": [[5.541, 0.0, 0.0], [0.0, 5.541, 0.0], [0.0, 0.0, 48.262055]], "positions": [[1.383275, 1.387218, 48.261092], [1.383275, 1.387218, 8.053655], [1.383275, 1.387218, 16.108273], [4.153775, 1.383282, 8.055581], [4.153775, 1.383282, 16.110199], [1.387225, 4.157718, 48.261092], [1.387225, 4.157718, 8.053655], [1.387225, 4.157718, 16.108273], [4.157725, 4.153782, 8.055581], [4.157725, 4.153782, 16.110199], [0.001009, 0.000218, 2.013654], [0.001009, 0.000218, 10.068272], [0.001009, 0.000218, 18.12289], [2.769491, 2.770718, 2.013654], [2.769491, 2.770718, 10.068272], [2.769491, 2.770718, 18.12289], [1.383275, 1.387218, 4.028272], [1.383275, 1.387218, 12.08289], [1.383275, 1.387218, 20.137508], [4.153775, 1.383282, 4.026346], [4.153775, 1.383282, 12.080964], [4.153775, 1.383282, 20.135582], [1.387225, 4.157718, 4.028272], [1.387225, 4.157718, 12.08289], [1.387225, 4.157718, 20.137508], [4.157725, 4.153782, 4.026346], [4.157725, 4.153782, 12.080964], [4.157725, 4.153782, 20.135582], [5.539991, 5.540782, 6.040963], [5.539991, 5.540782, 14.095581], [2.771509, 2.770282, 6.040963], [2.771509, 2.770282, 14.095581], [2.771509, 2.770282, 22.150199], [-0.0, 0.0, 0.0], [-0.0, 0.0, 8.054618], [-0.0, 0.0, 16.109236], [2.7705, 2.7705, 8.054618], [2.7705, 2.7705, 16.109236], [-0.0, 0.0, 4.027309], [-0.0, 0.0, 12.081927], [-0.0, 0.0, 20.136545], [2.7705, 2.7705, 4.027309], [2.7705, 2.7705, 12.081927], [2.7705, 2.7705, 20.136545], [2.770482, 5.2e-05, 2.013654], [2.770482, 5.2e-05, 10.068272], [2.770482, 5.2e-05, 18.12289], [1.8e-05, 2.770552, 2.013654], [1.8e-05, 2.770552, 10.068272], [1.8e-05, 2.770552, 18.12289], [2.770518, 5.540948, 6.040963], [2.770518, 5.540948, 14.095581], [5.540982, 2.770448, 6.040963], [5.540982, 2.770448, 14.095581], [5.540982, 2.770448, 22.150199], [1.383687, 1.386808, 24.158088], [1.383687, 1.386808, 32.192505], [1.383687, 1.386808, 40.226922], [4.154187, 1.383692, 24.15952], [4.154187, 1.383692, 32.193937], [4.154187, 1.383692, 40.228354], [4.154187, 1.383692, 0.000716], [1.386813, 4.157308, 24.158088], [1.386813, 4.157308, 32.192505], [1.386813, 4.157308, 40.226922], [4.157313, 4.154192, 24.15952], [4.157313, 4.154192, 32.193937], [4.157313, 4.154192, 40.228354], [4.157313, 4.154192, 0.000716], [0.000829, 0.000159, 26.167408], [0.000829, 0.000159, 34.201825], [0.000829, 0.000159, 42.236242], [2.769671, 2.770659, 26.167408], [2.769671, 2.770659, 34.201825], [2.769671, 2.770659, 42.236242], [1.383687, 1.386808, 28.176728], [1.383687, 1.386808, 36.211145], [1.383687, 1.386808, 44.245562], [4.154187, 1.383692, 28.175297], [4.154187, 1.383692, 36.209714], [4.154187, 1.383692, 44.244131], [1.386813, 4.157308, 28.176728], [1.386813, 4.157308, 36.211145], [1.386813, 4.157308, 44.245562], [4.157313, 4.154192, 28.175297], [4.157313, 4.154192, 36.209714], [4.157313, 4.154192, 44.244131], [5.540171, 5.540841, 22.1502], [5.540171, 5.540841, 30.184617], [5.540171, 5.540841, 38.219034], [5.540171, 5.540841, 46.253451], [2.771329, 2.770341, 30.184617], [2.771329, 2.770341, 38.219034], [2.771329, 2.770341, 46.253451], [-0.0, -0.0, 24.158804], [-0.0, -0.0, 32.193221], [-0.0, -0.0, 40.227638], [2.7705, 2.7705, 24.158804], [2.7705, 2.7705, 32.193221], [2.7705, 2.7705, 40.227638], [2.7705, 2.7705, -0.0], [-0.0, -0.0, 28.176013], [-0.0, -0.0, 36.21043], [-0.0, -0.0, 44.244847], [2.7705, 2.7705, 28.176013], [2.7705, 2.7705, 36.21043], [2.7705, 2.7705, 44.244847], [2.770525, 3.4e-05, 26.167408], [2.770525, 3.4e-05, 34.201825], [2.770525, 3.4e-05, 42.236242], [5.540975, 2.770534, 26.167408], [5.540975, 2.770534, 34.201825], [5.540975, 2.770534, 42.236242], [2.770475, 5.540966, 22.1502], [2.770475, 5.540966, 30.184617], [2.770475, 5.540966, 38.219034], [2.770475, 5.540966, 46.253451], [2.5e-05, 2.770466, 30.184617], [2.5e-05, 2.770466, 38.219034], [2.5e-05, 2.770466, 46.253451]]}, "structure_after_relaxing_A": {"symbols": ["O", "O", "O", "O", "O", "O", "O", "O", "O", "O", "O", "O", "O", "O", "O", "O", "O", "O", "O", "O", "O", "O", "O", "O", "O", "O", "O", "O", "O", "O", "O", "O", "O", "Nb", "Nb", "Nb", "Nb", "Nb", "Nb", "Nb", "Nb", "Nb", "Nb", "Nb", "K", "K", "K", "K", "K", "K", "K", "K", "K", "K", "K", "O", "O", "O", "O", "O", "O", "O", "O", "O", "O", "O", "O", "O", "O", "O", "O", "O", "O", "O", "O", "O", "O", "O", "O", "O", "O", "O", "O", "O", "O", "O", "O", "O", "O", "O", "O", "O", "O", "O", "Ta", "Ta", "Ta", "Ta", "Ta", "Ta", "Ta", "Ta", "Ta", "Ta", "Ta", "Ta", "Ta", "K", "K", "K", "K", "K", "K", "K", "K", "K", "K", "K", "K", "K"], "cell": [[5.541, 0.0, 0.0], [0.0, 5.541, 0.0], [0.0, 0.0, 48.262055]], "positions": [[1.3841, 1.386673, 48.264009], [1.383275, 1.387218, 8.053655], [1.384031, 1.386214, 16.108315], [4.153775, 1.383282, 8.055581], [4.154563, 1.383757, 16.10937], [1.386634, 4.156927, 48.263995], [1.387225, 4.157718, 8.053655], [1.386533, 4.156717, 16.108339], [4.157725, 4.153782, 8.055581], [4.157, 4.154253, 16.109393], [0.000606, -7.3e-05, 2.014873], [0.001009, 0.000218, 10.068272], [0.000756, -0.000453, 18.123158], [2.769885, 2.770434, 2.010616], [2.769491, 2.770718, 10.068272], [2.769856, 2.770043, 18.123166], [1.384077, 1.386627, 4.028963], [1.383275, 1.387218, 12.08289], [1.384036, 1.38613, 20.135261], [4.154391, 1.384121, 4.028189], [4.153775, 1.383282, 12.080964], [4.154527, 1.383624, 20.13441], [1.386573, 4.156893, 4.029009], [1.387225, 4.157718, 12.08289], [1.386545, 4.156634, 20.135238], [4.156885, 4.154424, 4.028184], [4.157725, 4.153782, 12.080964], [4.157051, 4.154122, 20.134415], [5.540223, 5.541141, 6.041522], [5.539991, 5.540782, 14.095581], [2.771304, 2.770634, 6.040129], [2.771509, 2.770282, 14.095581], [2.771078, 2.770178, 22.151127], [2.7e-05, -7e-06, 0.00135], [0.0, 0.0, 8.054618], [2.8e-05, -0.00028, 16.109126], [2.7705, 2.7705, 8.054618], [2.770533, 2.770217, 16.109131], [-1.5e-05, 1.7e-05, 4.027857], [0.0, 0.0, 12.081927], [4.2e-05, -0.000369, 20.136673], [2.770496, 2.770515, 4.025814], [2.7705, 2.7705, 12.081927], [2.770525, 2.770128, 20.136675], [2.770593, -8.7e-05, 2.017399], [2.770482, 5.2e-05, 10.068272], [2.770647, -0.000401, 18.121894], [-9.5e-05, 2.770416, 2.017402], [1.8e-05, 2.770552, 10.068272], [-6.3e-05, 2.770093, 18.121893], [2.77044, 5.541091, 6.041413], [2.770518, 5.540948, 14.095581], [5.541055, 2.770592, 6.041424], [5.540982, 2.770448, 14.095581], [5.541071, 2.770203, 22.144079], [1.384219, 1.386009, 24.157223], [1.383687, 1.386808, 32.192505], [1.384218, 1.386223, 40.227445], [4.154706, 1.383895, 24.158052], [4.154187, 1.383692, 32.193937], [4.154675, 1.384069, 40.228314], [4.154506, 1.38426, 0.002632], [1.386368, 4.156546, 24.15723], [1.386813, 4.157308, 32.192505], [1.386401, 4.156649, 40.22744], [4.156826, 4.154412, 24.158036], [4.157313, 4.154192, 32.193937], [4.156809, 4.154497, 40.228316], [4.156837, 4.154501, 0.002618], [0.000555, -0.000286, 26.16785], [0.000829, 0.000159, 34.201825], [0.000562, -0.000214, 42.235055], [2.770001, 2.770226, 26.167848], [2.769671, 2.770659, 34.201825], [2.77, 2.77029, 42.236866], [1.3842, 1.386163, 28.176212], [1.383687, 1.386808, 36.211145], [1.384302, 1.38628, 44.246156], [4.15467, 1.383998, 28.175431], [4.154187, 1.383692, 36.209714], [4.154638, 1.384127, 44.245449], [1.386336, 4.156662, 28.176206], [1.386813, 4.157308, 36.211145], [1.386475, 4.156628, 44.246157], [4.156837, 4.154534, 28.175435], [4.157313, 4.154192, 36.209714], [4.156811, 4.154436, 44.245472], [5.540441, 5.540708, 22.151131], [5.540359, 5.540993, 30.184807], [5.540171, 5.540841, 38.219034], [5.540492, 5.540954, 46.250491], [2.771201, 2.770501, 30.184807], [2.771329, 2.770341, 38.219034], [2.771074, 2.770452, 46.254727], [1.5e-05, -0.00029, 24.159101], [0.0, 0.0, 32.193221], [2.1e-05, -0.000155, 40.227071], [2.770525, 2.770208, 24.159097], [2.7705, 2.7705, 32.193221], [2.770531, 2.770348, 40.227733], [2.770507, 2.770499, 0.001192], [1.6e-05, -0.000155, 28.176117], [0.0, 0.0, 36.21043], [4.4e-05, -0.000135, 44.243092], [2.770524, 2.770349, 28.176123], [2.7705, 2.7705, 36.21043], [2.770548, 2.770368, 44.245499], [2.770586, -0.00027, 26.166665], [2.770525, 3.4e-05, 34.201825], [2.770602, -0.000188, 42.236643], [5.540961, 2.770226, 26.166663], [5.540975, 2.770534, 34.201825], [5.540977, 2.770309, 42.236642], [2.770415, 5.540721, 22.144073], [2.770464, 5.54098, 30.184462], [2.770475, 5.540966, 38.219034], [2.770423, 5.540942, 46.257253], [6.4e-05, 2.770472, 30.184457], [2.5e-05, 2.770466, 38.219034], [0.000147, 2.770433, 46.257243]]}}, "run_times": ["r²SCAN relaxation of a strained layer in the DFT code, 4 runs (20 atoms): 20 to 56 s each on 16 vCPUs (AMD EPYC, Intel Xeon).", "r²SCAN bands and permittivity of a strained layer in the DFT code, 2 runs (20 atoms): 46 to 62 s each on 16 vCPUs (AMD EPYC).", "r²SCAN, HSE06, dielectric-dependent hybrid and spin–orbit levels of a strained layer in the DFT code, 2 runs (20 atoms): 73 to 240 s each on 16 vCPUs (AMD EPYC, Intel Xeon).", "r²SCAN relaxation of the superlattice (120 atoms): 112 s on 16 vCPUs (AMD EPYC)."]}